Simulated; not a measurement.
{"material": "amorphous InTaO₄ on monolayer MoS₂", "family": "amorphous insulators on monolayer channels", "design": {"channel": "MoS2", "host": "In", "guest": "Ta", "share": 0.5, "nitrogen": 0}, "what": "one cell of amorphous InTaO₄", "formula": "In18Ta18O72", "method": "Quenched from the melt with the learned potential PET-MAD, which also gave the vibrations, and relaxed with its cell in r²SCAN (our DFT code). The gap with vibrations is from one snapshot, so its difference from the gap at rest is noisy. A gap is at Γ. It passes over one filled level for every 20 anions, and up to as many empty ones that are spread over fewer than ten atoms. The optical permittivity is from r²SCAN in VASP.", "check_against_measurements": {"summary": "This method failed its check, against 20 barriers for holes by photoemission on MoS₂ and WS₂ of one or more layers. A change of insulator was 1.31 eV off (root mean square), where 0.5 was allowed and predicting no change gives 1.28. The values were 1.0 eV off, and the worst, one each of TiO₂ and ZnO, 2.5 eV. Three changes of channel on silica were 0.95 eV off, against 0.57. Six conduction edges by internal photoemission were from 0.4 eV too low to 1.4 eV too high. These figures are from before hydrogen was tethered to the anions in the melt. The channel's gap, which the barrier for electrons subtracts, is unchecked, as are the density, the permittivity and the bonds.", "properties": {}}, "caveats": ["By our own rule, a cell is partly crystallised if its cations' strongest Bragg peak is over half a perfect crystal's. Glassy ones have 0.15 to 0.4 of it, and some lie between.", "The hybrid's gaps of these glasses can miss those of real films by about 2 eV either way. Silica's is 9.9 eV against a measured 8.9 (Afanas'ev and Stesmans, 2000)."], "quench_ps": 14.1, "partly_crystallised": false, "density_g_cm3": 7.398, "optical_permittivity_zz": 4.178, "gap_ev": {"r2scan": 3.279, "hse06": 4.324, "dielectric_dependent_pbe0": 4.968, "dielectric_dependent_pbe0_with_vibrations": 4.755}, "cations": {"In": {"anions_around": 5.5, "median_bond_angstrom": 2.155}, "Ta": {"anions_around": 5.944, "median_bond_angstrom": 1.987}}, "largest_force_left_ev_angstrom": 0.048, "structure_from_learned_potential": {"lattice_angstrom": [[11.438, 0.0, 0.0], [0.0, 11.438, 0.0], [0.0, 0.0, 11.438]], "sites_fractional": [["O", 0.2164, 0.8635, 0.59], ["O", 0.7026, 0.0843, 0.603], ["In", 0.2557, 0.2633, 0.734], ["O", 0.4417, 0.1238, 0.1355], ["O", 0.0926, 0.7671, 0.0564], ["O", 0.0325, 0.3371, 0.3837], ["O", 0.7403, 0.7095, 0.3059], ["O", 0.0065, 0.3585, 0.1565], ["O", 0.3512, 0.7816, 0.9761], ["Ta", 0.0832, 0.7692, 0.234], ["O", 0.6375, 0.1119, 0.0216], ["Ta", 0.2325, 0.4726, 0.5243], ["O", 0.6376, 0.6313, 0.8899], ["O", 0.5173, 0.9542, 0.651], ["O", 0.1789, 0.9174, 0.1979], ["O", 0.8424, 0.2337, 0.4174], ["O", 0.9444, 0.8603, 0.254], ["O", 0.1688, 0.526, 0.387], ["Ta", 0.1115, 0.0008, 0.616], ["O", 0.6109, 0.1177, 0.376], ["O", 0.8186, 0.7221, 0.0651], ["O", 0.3473, 0.4366, 0.1896], ["Ta", 0.4769, 0.1629, 0.943], ["In", 0.3687, 0.6054, 0.3081], ["Ta", 0.2917, 0.8644, 0.4292], ["In", 0.0098, 0.0092, 0.1479], ["O", 0.8147, 0.4194, 0.2719], ["O", 0.3768, 0.7847, 0.3178], ["Ta", 0.5217, 0.7252, 0.9457], ["O", 0.2254, 0.6494, 0.1985], ["Ta", 0.8623, 0.7516, 0.6672], ["Ta", 0.5243, 0.4652, 0.126], ["Ta", 0.8986, 0.282, 0.2573], ["In", 0.4722, 0.3184, 0.4245], ["In", 0.0555, 0.5085, 0.7679], ["O", 0.0246, 0.1628, 0.5426], ["O", 0.2599, 0.3134, 0.5602], ["O", 0.3863, 0.4833, 0.4525], ["O", 0.5837, 0.7638, 0.0954], ["In", 0.6383, 0.2541, 0.6718], ["O", 0.1513, 0.4856, 0.0369], ["O", 0.1242, 0.3489, 0.821], ["Ta", 0.7653, 0.8529, 0.3716], ["In", 0.1789, 0.7401, 0.7106], ["O", 0.66, 0.4287, 0.7317], ["O", 0.0604, 0.4294, 0.6001], ["O", 0.1427, 0.6457, 0.86], ["In", 0.7414, 0.4859, 0.893], ["In", 0.9716, 0.9692, 0.871], ["O", 0.7923, 0.6079, 0.6926], ["In", 0.2525, 0.6319, 0.0148], ["O", 0.399, 0.9994, 0.43], ["O", 0.491, 0.1926, 0.5651], ["In", 0.6179, 0.1359, 0.2024], ["O", 0.3947, 0.2581, 0.8373], ["O", 0.1728, 0.0107, 0.4526], ["O", 0.4479, 0.5774, 0.0166], ["O", 0.9371, 0.9789, 0.6288], ["Ta", 0.357, 0.2654, 0.1727], ["Ta", 0.7239, 0.8579, 0.072], ["O", 0.4741, 0.3178, 0.0368], ["O", 0.3103, 0.2379, 0.3331], ["O", 0.1511, 0.777, 0.3854], ["O", 0.5875, 0.1442, 0.8104], ["O", 0.7951, 0.194, 0.1578], ["O", 0.5984, 0.6394, 0.5573], ["Ta", 0.6916, 0.5108, 0.5879], ["In", 0.9703, 0.6892, 0.9544], ["O", 0.7576, 0.3064, 0.9144], ["O", 0.702, 0.9346, 0.2182], ["O", 0.8412, 0.0061, 0.409], ["O", 0.6175, 0.3811, 0.5182], ["O", 0.9605, 0.1903, 0.9905], ["Ta", 0.9353, 0.351, 0.5234], ["O", 0.5324, 0.3145, 0.2488], ["In", 0.1451, 0.1793, 0.39], ["In", 0.259, 0.9314, 0.0289], ["O", 0.8364, 0.4803, 0.5061], ["In", 0.6668, 0.9821, 0.7742], ["O", 0.2432, 0.5768, 0.6474], ["In", 0.1165, 0.4917, 0.2165], ["O", 0.0104, 0.6724, 0.6652], ["O", 0.7017, 0.825, 0.6848], ["O", 0.1012, 0.9036, 0.7601], ["O", 0.6824, 0.4876, 0.0773], ["Ta", 0.5382, 0.042, 0.4995], ["O", 0.6266, 0.8852, 0.4593], ["O", 0.9196, 0.5258, 0.8946], ["Ta", 0.8006, 0.1664, 0.9738], ["O", 0.8499, 0.786, 0.504], ["O", 0.8206, 0.0702, 0.8328], ["O", 0.8404, 0.2657, 0.6339], ["O", 0.4763, 0.7483, 0.7731], ["O", 0.1005, 0.0091, 0.989], ["O", 0.0178, 0.1441, 0.2622], ["O", 0.6353, 0.8794, 0.9258], ["In", 0.0927, 0.3164, 0.9963], ["O", 0.8926, 0.8058, 0.8296], ["O", 0.5358, 0.559, 0.2553], ["In", 0.8029, 0.5823, 0.1999], ["O", 0.3826, 0.0337, 0.937], ["O", 0.986, 0.6247, 0.224], ["O", 0.1964, 0.1019, 0.7011], ["Ta", 0.8582, 0.1008, 0.536], ["O", 0.3995, 0.777, 0.5359], ["O", 0.8535, 0.9726, 0.0355], ["Ta", 0.5342, 0.785, 0.6269], ["O", 0.2274, 0.2318, 0.0853]]}, "structure_after_r2scan": {"lattice_angstrom": [[10.905, 0.029, 0.041], [0.029, 11.524, 0.348], [0.041, 0.348, 11.577]], "sites_fractional": [["O", 0.2367, 0.8627, 0.5931], ["O", 0.7044, 0.0805, 0.6067], ["In", 0.2476, 0.2718, 0.7264], ["O", 0.4263, 0.1212, 0.1405], ["O", 0.0783, 0.7801, 0.0593], ["O", 0.0299, 0.3399, 0.3721], ["O", 0.7311, 0.7025, 0.3307], ["O", 0.9706, 0.3678, 0.1583], ["O", 0.3426, 0.7709, 0.963], ["Ta", 0.0753, 0.7694, 0.2329], ["O", 0.6341, 0.0825, 0.0222], ["Ta", 0.2453, 0.4973, 0.5238], ["O", 0.643, 0.6345, 0.8782], ["O", 0.5083, 0.9523, 0.6479], ["O", 0.1645, 0.9255, 0.1922], ["O", 0.841, 0.2341, 0.4262], ["O", 0.9298, 0.8507, 0.2739], ["O", 0.1411, 0.5369, 0.4057], ["Ta", 0.13, 0.9955, 0.6233], ["O", 0.6177, 0.1238, 0.3707], ["O", 0.8104, 0.7171, 0.0754], ["O", 0.3346, 0.4387, 0.1485], ["Ta", 0.4731, 0.1573, 0.9432], ["In", 0.4015, 0.6517, 0.2947], ["Ta", 0.2899, 0.8723, 0.4227], ["In", 0.0216, 0.0425, 0.126], ["O", 0.778, 0.4149, 0.2843], ["O", 0.3854, 0.8268, 0.2963], ["Ta", 0.5223, 0.7267, 0.9319], ["O", 0.2312, 0.6534, 0.2037], ["Ta", 0.8746, 0.7418, 0.6781], ["Ta", 0.5268, 0.4529, 0.1206], ["Ta", 0.8658, 0.2804, 0.2578], ["In", 0.4595, 0.3316, 0.4284], ["In", 0.0737, 0.5203, 0.7599], ["O", 0.0347, 0.1672, 0.5422], ["O", 0.3046, 0.3433, 0.5626], ["O", 0.3888, 0.5167, 0.4275], ["O", 0.5672, 0.7627, 0.0877], ["In", 0.6414, 0.2539, 0.6724], ["O", 0.107, 0.5123, 0.0592], ["O", 0.1353, 0.3613, 0.8336], ["Ta", 0.7805, 0.8436, 0.3778], ["In", 0.2399, 0.7465, 0.7411], ["O", 0.6539, 0.4258, 0.7276], ["O", 0.0805, 0.4129, 0.608], ["O", 0.1618, 0.6366, 0.8706], ["In", 0.7403, 0.4795, 0.8832], ["In", 0.978, 0.9428, 0.8769], ["O", 0.8072, 0.5947, 0.6969], ["In", 0.2662, 0.6048, 0.0297], ["O", 0.3947, 0.0136, 0.4269], ["O", 0.4995, 0.195, 0.5616], ["In", 0.607, 0.0948, 0.2026], ["O", 0.3866, 0.2537, 0.8396], ["O", 0.1619, 0.0029, 0.4505], ["O", 0.4558, 0.5719, 0.0029], ["O", 0.9496, 0.9756, 0.6379], ["Ta", 0.3452, 0.2673, 0.169], ["Ta", 0.7176, 0.8546, 0.0732], ["O", 0.4834, 0.3065, 0.0363], ["O", 0.2976, 0.2495, 0.3309], ["O", 0.1562, 0.7776, 0.3806], ["O", 0.5908, 0.1396, 0.8133], ["O", 0.7695, 0.1956, 0.1544], ["O", 0.6083, 0.6449, 0.5616], ["Ta", 0.6979, 0.5103, 0.5854], ["In", 0.9823, 0.6559, 0.9762], ["O", 0.7494, 0.2965, 0.9048], ["O", 0.69, 0.9212, 0.2201], ["O", 0.8451, 0.0043, 0.4181], ["O", 0.6128, 0.3962, 0.5126], ["O", 0.9546, 0.1899, 0.0048], ["Ta", 0.949, 0.3473, 0.5246], ["O", 0.5109, 0.3284, 0.2521], ["In", 0.1329, 0.1712, 0.3776], ["In", 0.2534, 0.914, 0.0259], ["O", 0.8516, 0.4811, 0.5069], ["In", 0.6678, 0.9785, 0.7689], ["O", 0.256, 0.5845, 0.6527], ["In", 0.0957, 0.4866, 0.2424], ["O", 0.0347, 0.6827, 0.6704], ["O", 0.7044, 0.8203, 0.6886], ["O", 0.1301, 0.9, 0.77], ["O", 0.689, 0.4747, 0.0643], ["Ta", 0.5398, 0.0481, 0.497], ["O", 0.629, 0.8902, 0.468], ["O", 0.9297, 0.5043, 0.8952], ["Ta", 0.7923, 0.1552, 0.9671], ["O", 0.859, 0.7817, 0.5143], ["O", 0.8291, 0.0623, 0.835], ["O", 0.843, 0.2655, 0.6353], ["O", 0.4526, 0.7464, 0.7589], ["O", 0.1103, 0.0194, 0.9702], ["O", 0.9962, 0.1442, 0.2607], ["O", 0.6376, 0.8706, 0.9176], ["In", 0.0621, 0.3444, 0.9994], ["O", 0.9017, 0.7835, 0.8399], ["O", 0.5503, 0.5642, 0.2316], ["In", 0.7727, 0.5816, 0.213], ["O", 0.3853, 0.0237, 0.9441], ["O", 0.9726, 0.6279, 0.2312], ["O", 0.2227, 0.1076, 0.6816], ["Ta", 0.864, 0.0962, 0.5368], ["O", 0.4092, 0.7695, 0.5106], ["O", 0.8565, 0.9657, 0.0407], ["Ta", 0.5387, 0.7902, 0.6142], ["O", 0.1999, 0.244, 0.0945]]}, "run_times": ["r²SCAN and HSE06 on the channel in our DFT code, 2 runs (3 to 12 atoms): 8 to 30 s each on 16 vCPUs (AMD EPYC, Intel Xeon).", "melt, quench and vibrations of the glass with PET-MAD, 6 runs (108 atoms): 1,815 to 2,124 s each on 4 vCPUs (AMD EPYC).", "r²SCAN relaxation of the glass in our DFT code, 6 runs (108 atoms): 241 to 476 s each on 16 vCPUs (AMD EPYC).", "levels of the glass in our DFT code, once with HSE06 and twice with dielectric-dependent PBE0, 6 runs (108 atoms): 308 to 527 s each on 16 vCPUs (AMD EPYC, Intel Xeon).", "melt and quench of the film with PET-MAD, 16 runs (126 atoms): 1,960 to 2,379 s each on 4 vCPUs (AMD EPYC).", "relaxation of the sheet on the film with PET-MAD and D3, 16 runs (162 atoms): 306 to 633 s each on 4 vCPUs (AMD EPYC, Intel Xeon).", "r²SCAN+rVV10 relaxation of the stack in our DFT code, 16 runs (162 atoms): 56 to 187 s each on 16 vCPUs (AMD EPYC, Intel Xeon)."]}